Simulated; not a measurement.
{"formula": "Rb2Cu2CrS4", "space_group": "P4_2/mcm", "property": "refractive index and optical absorption", "method": {"name": "r²SCAN by independent particles, moved to HSE06's gap, without excitons, local fields, phonons or spin–orbit coupling", "program": "dft", "known_error": "We have no test on magnets, and in our tests on 54 other crystals with direct gaps over 1.2 eV, it missed the refractive index measured below the gap by 3% on average."}, "notes": ["HSE06 can open a false gap in a magnetic chalcogenide, pnictide or intermetallic compound of V, Cr, Fe, Co or Ni that is really a metal, or make a real gap far too wide: in one of our tests three times the measured one.", "The onsets share the error of HSE06's gap. In our tests on 44 magnetic insulators of 3d metals, HSE06 missed the measured gap, mostly an edge of absorption, by 0.7 eV on average, and was usually too wide.", "The remaining notes are on the crystal's structure and ground state.", "r²SCAN can choose the wrong magnetic order, or give one to a crystal that really has none."], "caution": "Some of these results are doubtful; see the notes after them.", "values": {"refractive_index_at_long_wavelengths": 2.43, "electronic_permittivity": 5.9, "refractive_index_at_589_nm": 2.41, "refractive_index_at_589_nm_by_polarisation": {"across c": 2.59, "along c": 2.01}, "birefringence_at_long_wavelengths": 0.307, "birefringence_at_589_nm": 0.58, "abbe_number": null, "onset_of_direct_absorption_at_1_per_μm_eV": 1.7, "onset_above_band_gap_eV": 0.52, "onset_of_direct_absorption_at_10_per_μm_eV": 1.9, "direct_absorption_at_589_nm_per_μm": 13, "efficiency_of_an_ideal_solar_cell_0.5_μm_thick_by_direct_absorption_percent": 18.1}, "structure": {"cell": {"a": 5.615, "c": 13.009}, "sites": [["Rb", "4i", 0.2619, 0.2619, 0], ["Cu", "4e", 0, 0.5, 0.25], ["Cr", "2b", 0, 0, 0.25], ["S", "8o", 0.232, 0.232, 0.3435]], "relaxed_in": "r²SCAN", "starting_structure": "a guess, made by putting other elements into another crystal's structure, and relaxing or resizing it with learned potentials"}, "ground_state": {"method": "r²SCAN", "program": "dft", "energy_above_hull_meV_per_atom": 0, "magnetic_order": "ferromagnetic", "kind_of_order_is_decided_in_this_method": false}, "notes_on_the_results": {"notes": ["Every transition is moved up by 0.94 eV, which makes the least direct gap 1.55 eV, as in HSE06. The band gap in HSE06 is 1.19 eV, and without phonons nothing is absorbed between the two.", "The transition across r²SCAN's least direct gap, at M, is forbidden or nearly so: its Kane energy 2|p|²/m is under 0.01 eV. No transition at that point up to 3.0 eV higher has a mean Kane energy of 1 eV.", "Some polarisation reaches 1 per μm at 1.68 eV, and at 1.79 eV all of them do, a spread of 0.11 eV. By axis, it is first reached at 1.79 eV across c and 1.68 eV along c.", "Up to 9 eV, the mean ε₂, smoothed by 0.1 eV, has 6 peaks, of which the lowest in energy and the most prominent are 4.1 at 2.0 eV, 4.2 at 2.6 eV, 4.9 at 3.8 eV and 4.9 at 5.9 eV.", "Light of 589 nm lies above the direct gap, so the index there is the real part of a complex one, which we haven't tested and which can change fast with the wavelength. The mean index doesn't rise from 656 nm to 486, where it is 3.19 and 2.72, so it has no Abbe number.", "Sunlight (AM1.5G) offers 40.7 mA/cm² above the band gap of 1.19 eV, of which a film 500 nm thick on a mirror, with no reflection at its front, absorbs 22.4 by direct transitions. With only the radiative loss of a perfect absorber with that gap, a film's efficiency would be 18.1%. With so indirect a gap a real film also absorbs with a phonon's help, as silicon does, and could be far more efficient. That is as uncertain as the absorption near the edge.", "The shift exceeds the gap that it corrects, so the strength of the absorption near the edge is uncertain. Where that absorption is strong, the index is uncertain too, even at long wavelengths. In a magnet one shift for all transitions is crude, and those within an ion's own shell, which colour many such crystals, are missing.", "The remaining notes are on the crystal's structure and ground state.", "The magnetic order is undecided, since the lowest states are too close to rank with confidence.", "The gap depends on the order: in r²SCAN and on the same k-points, another state, with opposed spins and no net moment, has a gap that is 0.18 eV wider.", "Calculated moments can open a gap as narrow as this crystal's in one that is really a metal, as r²SCAN's do in TaSe₂, though a real gap may also be wider."]}, "run_times": {"this_property": ["HSE06 single point with band energies (18 atoms, 16 k-points, bands at 5 k-points, spin-polarised): 50 s on 16 vCPUs (Intel Xeon).", "r²SCAN single point with independent-particle optics (18 atoms, 100 k-points, 50-point k-mesh for the optics, 183 bands, k·p interpolation between the k-points, spin-polarised): 36 s on 16 vCPUs (AMD EPYC).", "r²SCAN single point with independent-particle optics (18 atoms, 100 k-points, 1 k-point for the optics, 37 empty bands, spin-polarised): 39 s on 16 vCPUs (Intel Xeon).", "Together these used 33 vCPU-minutes."]}}